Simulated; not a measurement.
{"formula": "C6H8N6O4", "space_group": "P-1", "property": "effective masses", "method": {"name": "r²SCAN+rVV10 without spin–orbit coupling or phonons, as the bare bands' conductivity masses, averaged over each edge's carriers at 300 K", "program": "The DFT code and BoltzTraP2 26.3.1"}, "notes": ["A carrier's mass is the harmonic mean over directions.", "The distance to the next band is the least at one k-point, among the states within 0.1 eV of the edge.", "Values are capped at 50 mₑ. A heavier mass is only rough, and the interpolation's noise can make it far too light.", "Coordinates of k are in the reciprocal axes of the conventional cell.", "The remaining notes are on the crystal's structure and ground state.", "In a crystal of molecules, the gap in r²SCAN+rVV10 was typically 35 to 45% narrower than by G₀W₀ in our tests."], "structure": {"cell": {"a": 6.297, "b": 6.579, "c": 10.758, "alpha": 87.3, "beta": 91.26, "gamma": 71.95}, "sites": [["C", "2i", 0.0045, 0.1585, 0.309], ["C", "2i", 0.0712, 0.281, 0.8611], ["C", "2i", 0.1028, 0.993, 0.7097], ["C", "2i", 0.155, 0.9688, 0.1518], ["C", "2i", 0.1959, 0.7107, 0.5282], ["C", "2i", 0.2742, 0.0076, 0.6302], ["H", "2i", 0.0491, 0.6465, 0.0701], ["H", "2i", 0.0733, 0.3973, 0.7863], ["H", "2i", 0.1579, 0.4773, 0.422], ["H", "2i", 0.2391, 0.2161, 0.903], ["H", "2i", 0.2642, 0.9093, 0.0758], ["H", "2i", 0.2722, 0.2211, 0.2104], ["H", "2i", 0.3639, 0.5877, 0.3728], ["H", "2i", 0.4305, 0.8583, 0.4766], ["O", "2i", 0.3003, 0.5965, 0.9089], ["O", "2i", 0.384, 0.1344, 0.633], ["O", "2i", 0.4261, 0.398, 0.21], ["O", "2i", 0.4717, 0.8332, 0.9312], ["N", "2i", 0.0049, 0.1082, 0.8089], ["N", "2i", 0.0345, 0.6982, 0.6035], ["N", "2i", 0.1637, 0.1304, 0.2216], ["N", "2i", 0.2503, 0.5784, 0.4359], ["N", "2i", 0.3087, 0.8565, 0.5403], ["N", "2i", 0.4465, 0.6761, 0.8784]], "relaxed_in": "r²SCAN+rVV10", "starting_structure": "a measured one from the Crystallography Open Database"}, "values": {"electron_mass_mₑ": 5.6, "electron_masses_by_direction_mₑ": {"at 22° from [10−1]": 2.8, "at 7° from [101]": 5.9, "normal to the ac plane": "over 50"}, "electron_density_of_states_mass_mₑ": 7.4, "effective_density_of_conduction_states_at_300_K_per_cm3": 5e+20, "conduction_bottom_at": "zone-boundary point k = (0.5, 0.5, 0)", "distance_to_the_next_conduction_band_eV": 0.13, "hole_mass_mₑ": 8.2, "hole_masses_by_direction_mₑ": {"at 8° from [011]": 3.5, "at 19° from [11−1]": 18, "at 11° from the normal to the bc plane": 48}, "hole_density_of_states_mass_mₑ": 11, "effective_density_of_valence_states_at_300_K_per_cm3": 9.5e+20, "valence_top_at": "near k = (0.08, 0.36, −0.33)", "distance_to_the_next_valence_band_eV": 0.0}, "ground_state": {"method": "r²SCAN+rVV10", "program": "dft", "energy_above_hull_meV_per_atom": 275, "magnetic_order": "none"}, "notes_on_the_results": {"notes": ["Electrons, whose edge lies at the zone-boundary point k = (0.5, 0.5, 0): 2.78 mₑ at 22° from [10−1], 5.93 at 7° from [101] and 130 normal to the ac plane, with a harmonic mean of 5.59. Their density-of-states mass, with all bands and valleys, is 7.36 mₑ. At the edge's own wavevector, the next band lies 0.50 eV higher. Among the states within 0.1 eV of the edge, that vertical distance falls to about 0.13 eV."], "on_the_method": {"known_error": "We have no test on crystals of molecules or on bands as narrow as its electrons' and holes', whose masses depend strongly on the functional, and whose real carriers often hop as small polarons."}}, "run_times": {"this_property": ["r²SCAN+rVV10 single point with band energies, 6 runs (48 atoms, 24 k-points): from 5 s (bands at 1 k-point) to 73 s (bands at 320 k-points) on 16 vCPUs, summing to 3.2 min.", "BoltzTraP2, band interpolation and Boltzmann transport (48 atoms, 6 bands, 441 irreducible k-points): 6 s on 4 vCPUs (AMD EPYC).", "Together these used 52 vCPU-minutes."]}}